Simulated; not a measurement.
{"formula": "MoZn6", "space_group": "Fm-3m", "property": "optical response and colour of a metal", "method": {"name": "r²SCAN", "program": "dft", "known_error": "In our tests on 21 metals, its reflectance near 633 nm missed the measured one by 4 percentage points in the median, but by 19 to 28 in copper, TiN and AuAl₂, and in an earlier test by 38 in VN."}, "notes": ["The spectrum is that of independent particles, without local fields or spin–orbit coupling. The free electrons' damping isn't calculated, but taken as 0.1 eV. The transitions between bands are smeared by 0.1 eV, and their lifetimes, which would smooth peaks and dips, are left out.", "A reflectance is a flat surface's at normal incidence, and the colour is that of its mirror reflection in daylight. They and ε are means over polarisations. The film is free-standing and has that mean ε, and the sunlight is AM1.5G. The sphere is far smaller than the wavelength, and a value for a range is a mean over photon energy.", "These are the figures of the magnetic order that is given, and can change much with that order. The plasma energy and colour can be far off if the moments are false.", "The lowest plasmon is taken as the first energy at which ε₁ rises through zero with an ε₂ under 2, or under 5 if that zero is sharp. The strongest peak of energy loss can lie far higher. Over 8 eV ε₁ often grazes zero, so the plasmon can be many eV wide, and another zero could have counted. Its energy hasn't been tested against measurement."], "caution": "The crystal's structure or ground state is in some doubt; see the notes after the results.", "values": {"unscreened_plasma_energy_of_free_electrons_eV": 3.05, "lowest_plasmon_eV": 14.02, "interband_onset_eV": null, "reflectance_percent": {"450 nm": 43, "550 nm": 43, "633 nm": 43, "650 nm": 43}, "permittivity_at_633_nm": {"ε1": 13, "ε2": 14}, "interband_ε2": {"0.5 eV": 14, "0.75 eV": 11, "1 eV": 9.9, "1.25 eV": 12, "1.5 eV": 12, "2 eV": 13, "3 eV": 15, "5 eV": 9.8}, "colour_CIELAB": {"L*": 71, "a*": 0, "b*": 0, "C*": 0}, "sunlight_absorbed_by_an_opaque_piece_percent": 57, "daylight_through_a_10_nm_film_percent": 29, "absorption_of_a_small_sphere_in_water_um2_per_um3": {"400 to 700 nm": 8.0, "700 to 1350 nm": 4.2}, "mean_interband_ε2_from_800_to_2500_nm": 12}, "structure": {"cell": {"a": 7.62}, "sites": [["Mo", "4a", 0, 0, 0], ["Zn", "24d", 0, 0.25, 0.25]], "relaxed_in": "r²SCAN", "starting_structure": "a calculated one from the Materials Project"}, "ground_state": {"method": "r²SCAN", "program": "dft", "energy_above_hull_meV_per_atom": 4, "magnetic_order": "ferromagnetic"}, "notes_on_the_results": {"notes": ["The mean ε₁ first rises through zero at 0.66 eV, but with an ε₂ of 16 that is too damped to count as a plasmon. The lowest zero that is sharp, or has little loss, is the plasmon at 14.02 eV.", "Up to 8 eV, the mean ε₂ of the transitions between bands has local peaks of 14 at 0.6 eV and 33 at 3.8 eV. It is already over 1 at 0.3 eV, the lowest energy that is looked at, so no onset is given. A clear window, in which it stays under 1 just above the plasmon, is looked for only where the plasmon lies under 5 eV.", "Between 0.5 and 5 eV, a small sphere of it in water absorbs with its most prominent peak at 0.75 eV, where its cross-section for each volume is 4.6 μm² per μm³ and ε is 3.8 + 14i. By 5 eV that cross-section has risen further, to 32. The sphere's plasmon needs ε₁ near −3.5 and a small ε₂.", "The remaining notes are on the crystal's structure and ground state.", "DFT often gives a metal weak moments that the real one lacks, so this one's may not be real."]}, "run_times": {"this_property": ["r²SCAN single point with independent-particle optics (7 atoms, 9×9×9 k-mesh, 39 empty bands, spin-polarised): 4.1 min on 4 vCPUs (AMD EPYC)."]}}